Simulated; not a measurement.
{"material": "rutile TiO₂ with 2 Gd for Ti and 1 O vacancy in 16 formula units, in the lowest arrangement found, stress-free", "wanted": "its energy against competing phases", "series": ["rutile TiO₂ with 2 M for Ti and 1 O vacancy in 16 formula units, in the lowest arrangement found, stress-free: M changes", "rutile TiO₂ with n times 2 Gd for Ti and 1 O vacancy, in the lowest arrangement found, stress-free: the share changes"], "method": "Plane-wave PAW DFT in VASP 6.6.1 (a patched build, r10 and r13), at 0 K and without spin, in a neutral periodic cell, Ti₁₄Gd₂O₃₁. It has a cutoff of 600 eV, mostly the GW potentials, a correction for Pulay stress, and 8 k-points, moved a quarter of a step off Γ. The 4f shell of Gd is held in the core. The learned potential PET-MAD relaxed all 44 distinct arrangements of the added and missing atoms. It then searched for distortions from 218 shaken starts, and PBEsol relaxed its lowest 5 minima and went on from the lowest. The arrangements had two searches, of which the second and longer favoured symmetric ones, and replaced the first only if PBEsol put it 3 meV per formula unit lower. As the cell repeats, its added Gd atoms form endless rows of sites under 4.7 Å apart. Each functional relaxed the atoms and the lattice itself, and went on downhill wherever a vibration at Γ was unstable, alone or with a strain, whose stiffness was taken from the learned potential. So only distortions with this cell's period were tried. Each other phase has its own search and relaxations, in a cell and on a k-mesh of its own. The α-PbO₂-type and brookite cells had no test of their vibrations in DFT. For the brookite cell, each functional relaxed PBEsol's lowest form and at least one other, which PBEsol put within 20 meV per formula unit of its lowest, or within 5 meV for each 1% less volume, and which was over 2% denser or the first search's lowest. Each kept its own lowest that was still that phase. In r²SCAN+rVV10 and the LDA the kept form came from a start that PBEsol had put higher. The other functionals then relaxed each such form too, and took it if it was lower and still that phase. PBEsol had put 2 other forms of the anatase cell, with up to 11.0% less volume, within 21 meV per formula unit of its own, so r²SCAN+rVV10 and the LDA then relaxed them too. Since the functionals then had different forms of the anatase cell, PBEsol relaxed another functional's form too. That gave no minimum of this phase over 0.5 meV per formula unit below the one that each functional already had, which may be such a form itself. Each functional's values are for the lowest minimum of this phase that it reached, to within 0.5 meV per formula unit, and any force constants that it takes from PBEsol are for PBEsol's own relaxation of that form or of its start. Since the functionals then had different forms of the α-PbO₂-type cell, r²SCAN+rVV10, PBEsol and the LDA each relaxed another functional's form too. That gave no minimum of this phase over 0.5 meV per formula unit below the one that each functional already had, which may be such a form itself. HSE06's energies are for the r²SCAN+rVV10 structures, as PBEsol's on a fine k-mesh plus the hybrid's change from it on a coarse one. For the anatase and brookite cells it has the lower of two: on the form that r²SCAN+rVV10 kept, and on that functional's relaxation of the one that PBEsol had chosen.", "definitions": "A formula unit is that of the undoped host, TiO₂, with its share of any added or missing atoms. Energies have no zero-point or thermal part, and no surfaces. A cell's framework is the bonds of the cations on Ti's sites, up to 1.3 times each one's mean length. The cell counts as its phase while it keeps most of the ideal framework's bonds, gains few others, and keeps roughly its shape, so it may be tilted, distorted, or rebuilt around a dopant. Coordinations are Hoppe's effective ones.", "known_errors": ["Against measurements, where the first method is judged by marks that were set beforehand.", "The enthalpy from undoped rutile to anatase, brookite and α-PbO₂-type TiO₂, in r²SCAN+rVV10, PBEsol, the LDA and HSE06: 3 changes are off by 169%, 287%, 240% and 305% of their mean size (mark 50%); the sign is right in 0, 0, 0 and 0 of 3 (mark 100%). That misses.", "Every method here puts undoped anatase, brookite and α-PbO₂-type TiO₂ below rutile, though all three are measured to lie above it.", "In four cases, finer k-meshes moved these energies by up to 1.5 meV per formula unit (6% of that difference), and HSE06's by up to 4 meV (1% of that one).", "A doped cell is one arrangement, and not an average over them. So the arrangement, and the cell's shape, can decide the sign of a change, and of a trend with the share.", "The learned potential slightly favours polar forms. Of the first 135 cells that were searched again from another seed, two ended lower, by 1 and 4 meV per formula unit. "], "doubts": ["Some of these results are doubtful; see the notes after them."], "the anatase phase's energy over the rutile one's, in meV per formula unit": {"r²SCAN+rVV10": -20.4, "PBEsol": -49.0, "LDA": -45.0, "HSE06": -85.8, "methods_agree_on_the_sign": "yes"}, "the α-PbO₂-type phase's energy over the rutile one's, in meV per formula unit": {"r²SCAN+rVV10": -80.8, "PBEsol": -63.1, "LDA": -84.3, "HSE06": -50.8, "methods_agree_on_the_sign": "yes"}, "the brookite phase's energy over the rutile one's, in meV per formula unit": {"r²SCAN+rVV10": -31.3, "PBEsol": -57.8, "LDA": -48.9, "HSE06": -71.7, "methods_agree_on_the_sign": "yes"}, "changes": {"from": "rutile TiO₂, stress-free", "the anatase phase's energy over the rutile one's, in meV per formula unit": {"r²SCAN+rVV10": -16.1, "PBEsol": 13.8, "LDA": -10.4, "HSE06": 5.5, "methods_agree_on_the_sign": "no"}, "the α-PbO₂-type phase's energy over the rutile one's, in meV per formula unit": {"r²SCAN+rVV10": -54.2, "PBEsol": -40.7, "LDA": -55.8, "HSE06": -44.6, "methods_agree_on_the_sign": "yes"}, "the brookite phase's energy over the rutile one's, in meV per formula unit": {"r²SCAN+rVV10": -15.6, "PBEsol": -16.5, "LDA": -17.5, "HSE06": -30.9, "methods_agree_on_the_sign": "yes"}}, "each_phase_in_r²SCAN+rVV10": {"rutile": {"space_group": "P1", "a_b_c_A": [4.636, 4.663, 3.057], "volume_per_formula_unit_A3": 32.99, "mean_bond_A_and_coordination": {"Ti": [1.929, 5.3], "Gd": [2.265, 6.1]}, "framework's_bonds": {"ideal": 93, "lost": 0, "new": 1}, "largest_shift_from_an_ideal_site_A": 0.51, "HSE06_gap_eV": 3.73}, "anatase": {"space_group": "P1", "a_b_c_A": [3.435, 3.601, 10.598], "volume_per_formula_unit_A3": 32.25, "mean_bond_A_and_coordination": {"Ti": [1.923, 5.2], "Gd": [2.318, 7.2]}, "framework's_bonds": {"ideal": 93, "lost": 7, "new": 11}, "largest_shift_from_an_ideal_site_A": 1.5, "HSE06_gap_eV": 4.28}, "α-PbO₂-type": {"space_group": "P1", "a_b_c_A": [4.707, 5.41, 5.004], "volume_per_formula_unit_A3": 31.79, "mean_bond_A_and_coordination": {"Ti": [1.923, 5.2], "Gd": [2.344, 6.8]}, "framework's_bonds": {"ideal": 93, "lost": 2, "new": 6}, "largest_shift_from_an_ideal_site_A": 1.01, "HSE06_gap_eV": 4.19}, "brookite": {"space_group": "P1", "a_b_c_A": [9.351, 5.463, 5.261], "volume_per_formula_unit_A3": 33.59, "mean_bond_A_and_coordination": {"Ti": [1.927, 5.4], "Gd": [2.284, 6.3]}, "framework's_bonds": {"ideal": 93, "lost": 0, "new": 1}, "largest_shift_from_an_ideal_site_A": 0.94, "HSE06_gap_eV": 4.14}}, "notes_on_the_results": {"doubts": ["The rutile cell is partly rebuilt, since its framework has 1 bond that the ideal phase lacks.", "The anatase cell ends in another form in PBEsol than in r²SCAN+rVV10 and the LDA, so their values are for different structures, in which some distances differ by about 1.5 Å or more, even at one volume.", "From some starts the learned potential relaxed the anatase cell into another structure, which it put about 27 meV per formula unit lower, so that cell is probably only metastable.", "The anatase cell may be better seen as another phase, since in r²SCAN+rVV10 and the LDA 3 of its Ti's octahedra have twisted into trigonal prisms.", "The anatase cell is partly rebuilt, since in r²SCAN+rVV10 its framework has 11 bonds that the ideal phase lacks.", "The anatase cell is partly rebuilt, since in the LDA its framework has 12 bonds that the ideal phase lacks.", "The functionals end in different forms of the anatase cell, whose framework's bonds number 97 in r²SCAN+rVV10, 92 in PBEsol and 99 in the LDA.", "The α-PbO₂-type cell ends in another form in the LDA than in r²SCAN+rVV10 and PBEsol, so their values are for different structures, in which some distances differ by about 0.6 Å or more, even at one volume.", "The α-PbO₂-type cell may be better seen as another phase, since in the LDA 2 of its Ti's octahedra have twisted into trigonal prisms.", "The α-PbO₂-type cell is partly rebuilt, since in r²SCAN+rVV10 and PBEsol its framework has 6 bonds that the ideal phase lacks.", "The α-PbO₂-type cell is partly rebuilt, since in the LDA its framework has 8 bonds that the ideal phase lacks.", "The brookite cell ends in a different form in each functional, so their values are for different structures, in which some distances differ by about 2.0 Å or more, even at one volume.", "The brookite cell is partly rebuilt, since in r²SCAN+rVV10 and PBEsol its framework has 1 bond that the ideal phase lacks.", "The brookite cell is partly rebuilt, since in the LDA its framework has 4 bonds that the ideal phase lacks.", "HSE06's energy for the anatase cell isn't for the form that r²SCAN+rVV10 kept, but for another of that functional's relaxed forms, which HSE06 puts 83 meV per formula unit lower.", "HSE06's energy for the brookite cell isn't for the form that r²SCAN+rVV10 kept, but for another of that functional's relaxed forms, which HSE06 puts 21 meV per formula unit lower."]}, "run_times": ["a search with the learned potential PET-MAD, 4 runs (47 atoms): 295 to 641 s each on 16 vCPUs (AMD EPYC, Intel Xeon).", "a search with the learned potential PET-MAD, 4 runs (47 atoms): 279 to 572 s each on 32 vCPUs (AMD EPYC, Intel Xeon).", "PBEsol relaxation in VASP, 37 runs (47 atoms): 165 to 1,327 s each on 32 vCPUs (AMD EPYC, Intel Xeon).", "PBEsol forces on displaced atoms in VASP, 45 runs (47 atoms): 1,055 to 3,718 s each on 32 vCPUs (AMD EPYC, Intel Xeon).", "r²SCAN+rVV10 relaxation in VASP, 16 runs (47 atoms): 445 to 2,094 s each on 32 vCPUs (AMD EPYC, Intel Xeon).", "PBEsol permittivity and Born charges by perturbation theory in VASP, 4 runs (47 atoms): 1,479 to 4,400 s each on 32 vCPUs (AMD EPYC, Intel Xeon).", "r²SCAN+rVV10 forces on displaced atoms in VASP, 22 runs (47 atoms): 746 to 2,569 s each on 32 vCPUs (AMD EPYC, Intel Xeon).", "LDA relaxation in VASP, 14 runs (47 atoms): 121 to 1,219 s each on 32 vCPUs (AMD EPYC, Intel Xeon).", "LDA forces on displaced atoms in VASP, 18 runs (47 atoms): 155 to 3,163 s each on 32 vCPUs (AMD EPYC, Intel Xeon).", "r²SCAN+rVV10 relaxation under constant forces in VASP, 10 runs (47 atoms): 1,253 to 3,345 s each on 32 vCPUs (AMD EPYC, Intel Xeon).", "r²SCAN+rVV10 levels on a fine mesh in VASP (47 atoms): 1,680 s on 32 vCPUs (AMD EPYC).", "PBEsol relaxation under constant forces in VASP, 6 runs (47 atoms): 403 to 1,330 s each on 32 vCPUs (AMD EPYC).", "PBEsol levels on a fine mesh in VASP, 7 runs (47 atoms): 843 to 1,115 s each on 32 vCPUs (AMD EPYC, Intel Xeon).", "LDA permittivity and Born charges by perturbation theory in VASP (47 atoms): 3,381 s on 32 vCPUs (Intel Xeon).", "LDA relaxation under constant forces in VASP, 3 runs (47 atoms): 647 to 1,211 s each on 32 vCPUs (AMD EPYC, Intel Xeon).", "LDA levels on a fine mesh in VASP (47 atoms): 897 s on 32 vCPUs (AMD EPYC).", "HSE06 single point in VASP, 6 runs (47 atoms): 1,021 to 2,288 s each on 32 vCPUs (AMD EPYC, Intel Xeon).", "dielectric-dependent hybrid single point in VASP (47 atoms): 1,505 s on 32 vCPUs (AMD EPYC).", "a relaxation with the learned potential PET-MAD (47 atoms): 143 s on 8 vCPUs (AMD EPYC)."]}